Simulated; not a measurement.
{"formula": "CsInUTe3", "space_group": "P2_1/m", "property": "electric field gradients and quadrupole couplings", "method": {"name": "r²SCAN+rVV10", "program": "dft", "known_error": "In our tests on 74 crystals, none a known magnet or with a U, 83 quadrupole couplings lay typically 10% from the measured ones, but small ones can be far off, and in four salts with nearly degenerate d orbitals Fe's Mössbauer splittings were mostly 1.6 to 3 times too large."}, "notes": ["The gradients are for atoms at rest. Vzz is the tensor's principal value of largest size. A coupling is the size of eQVzz/h, for the isotope's tabulated quadrupole moment Q (Stone, IAEA, INDC(NDS)-0833, 2021). A site's number counts its element's sites in the structure's order.", "Spin–orbit coupling is left out, which can move the gradients at and beside In, U and Te. In our tests it moved some heavy elements' by next to nothing, and Bi's in Bi₂Se₃ by over half.", "The gradients are those of the magnetic state, whose order, uneven filling of the orbitals or slight distortion can give a site a gradient or an asymmetry that the structure's symmetry forbids. Where it makes a site's atoms differ, the largest is given. An NQR line leaves out the hyperfine field of that order, which would split it.", "The remaining notes are on the crystal's structure and ground state.", "A partly filled 5f shell has several states in r²SCAN, and a calculation can end in one that is up to 0.1 eV per atom above the lowest, with another gap and another ranking of the magnetic orders. In our tests, r²SCAN's volumes for metals with moments on uranium ran from 4% too small to 7% too large.", "DFT can miss strong correlation in the 5f bands of uranium, so the real states at the Fermi level may be quite different.", "r²SCAN+rVV10 can give a metal moments that are too large, or that the real one lacks, and can choose the wrong order."], "caution": "Some of these results are doubtful; see the notes after them.", "values": {"sites": {"Cs": {"Vzz_1e21_V_per_m2": -4.48, "asymmetry": 0.82, "isotope": "133Cs", "quadrupole_coupling_size_MHz": 0.372, "highest_NQR_line_MHz": 0.074}, "In": {"Vzz_1e21_V_per_m2": 4.55, "asymmetry": 1.0, "isotope": "115In", "quadrupole_coupling_size_MHz": 84.9, "highest_NQR_line_MHz": 12.9}, "U": {"Vzz_1e21_V_per_m2": null}, "Te1": {"Vzz_1e21_V_per_m2": 23.2, "asymmetry": 0.16}, "Te2": {"Vzz_1e21_V_per_m2": 3.68, "asymmetry": 0.95}, "Te3": {"Vzz_1e21_V_per_m2": -22.5, "asymmetry": 0.42}}}, "structure": {"cell": {"a": 10.606, "b": 4.349, "c": 10.614, "beta": 105.67}, "sites": [["Cs", "2e", 0.1787, 0.25, 0.2208], ["In", "2e", 0.1076, 0.25, 0.5549], ["U", "2e", 0.6474, 0.25, 0.1594], ["Te", "2e", 0.1376, 0.25, 0.8376], ["Te", "2e", 0.5635, 0.25, 0.8553], ["Te", "2e", 0.6973, 0.25, 0.4566]], "relaxed_in": "r²SCAN+rVV10", "starting_structure": "a calculated one from the Alexandria database"}, "ground_state": {"method": "r²SCAN+rVV10", "program": "dft", "energy_above_hull_meV_per_atom": 18, "magnetic_order": "ferromagnetic", "kind_of_order_is_decided_in_this_method": false}, "notes_on_the_results": {"notes": ["In 10²¹ V/m², Vzz comes out as −7.67 (asymmetry 0.17) at U. That isn't given as a value, since the f shell may be partly filled, and this calculation can't be relied on for which of its orbitals are filled.", "By Löwdin's projections, In's p orbital along the axis of Vzz holds 0.51 electrons, and the two across it 0.60 each on average. These counts move charge from anions to cations, so they compare only between sites with like neighbours, and to about 0.03 electron. In our tests an imbalance of under 0.2 electron followed the gradient poorly.", "At Cs, Te1, Te2 and Te3, a coarser mesh of k-points may change the gradient by up to a quarter, or by 0.04 × 10²¹ V/m² where it is small.", "Where the asymmetry is near 1, Vzz's sign and axis say little.", "The remaining notes are on the crystal's structure and ground state.", "The ground state's moments on uranium are the spins alone, without the orbital moments that spin–orbit coupling brings. The real moments on uranium, and their order, may be quite different, and in many such metals they vanish.", "The magnetic order is undecided, since an order that lay near or below parallel spins in rougher runs has no final run on this structure.", "A distortion to a lower symmetry strains the crystal by up to 0.5% and shifts atoms by up to 0.03 Å, which is averaged out in the structure that is given."]}, "run_times": {"this_property": ["r²SCAN+rVV10 single point with electric field gradients, with its SCF unconverged, 2 runs (24 atoms, spin-polarised): 22 min (96 k-points) and 70 min (200 k-points) on 16 vCPUs (Intel Xeon).", "r²SCAN+rVV10 single point with electric field gradients (24 atoms, 200 k-points, spin-polarised): 2.2 h on 16 vCPUs (Intel Xeon).", "r²SCAN+rVV10 single point with electric field gradients (24 atoms, 96 k-points, spin-polarised): 31 min on 32 vCPUs (Intel Xeon).", "r²SCAN+rVV10 single point, with its SCF unconverged (24 atoms, 90 k-points, spin-polarised): 37 min on 16 vCPUs (Intel Xeon).", "r²SCAN+rVV10 single point (24 atoms, 90 k-points, spin-polarised): 20 min on 32 vCPUs (AMD EPYC).", "Together these used 96 vCPU-hours."]}}